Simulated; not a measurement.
{"formula": "Gd2Si2O7", "space_group": "C2/m", "property": "effective masses", "method": {"name": "r²SCAN without spin–orbit coupling or phonons, as the bare bands' conductivity masses, averaged over each edge's carriers at 300 K", "program": "The DFT code and BoltzTraP2 26.3.1", "known_error": "We have no test on magnets or on bands as narrow as its electrons' and holes', whose masses depend strongly on the functional, and whose real carriers often hop as small polarons."}, "notes": ["A carrier's mass is the harmonic mean over directions.", "The distance to the next band is the least at one k-point, among the states within 0.1 eV of the edge.", "Spin–orbit coupling on its heavy atoms can change the masses markedly.", "The moments are held in their order, which a real crystal may have lost at 300 K. Another order, even of nearly the same energy, can halve or double a heavy mass.", "Values are capped at 50 mₑ. A heavier mass is only rough, and the interpolation's noise can make it far too light.", "The remaining notes are on the crystal's structure and ground state.", "The gap in r²SCAN is typically 20 to 30% too narrow, by our tests.", "r²SCAN can choose the wrong magnetic order, or give one to a crystal that really has none."], "caution": "Some of these results are doubtful; see the notes after them.", "values": {"electron_mass_mₑ": "over 50", "electron_masses_by_direction_mₑ": {"at 3° from c": "over 50", "at 3° from the normal to the bc plane": "over 50", "along b": "over 50"}, "electron_density_of_states_mass_mₑ": 26, "effective_density_of_conduction_states_at_300_K_per_cm3": 3.2e+21, "conduction_bottom_at": "Γ", "distance_to_the_next_conduction_band_of_its_spin_eV": 0.0, "hole_mass_mₑ": 3.2, "hole_masses_by_direction_mₑ": {"at 35° from c": 2.3, "along b": 3.7, "at 35° from the normal to the bc plane": 4.2}, "hole_density_of_states_mass_mₑ": 4.2, "effective_density_of_valence_states_at_300_K_per_cm3": 2.1e+20, "valence_top_at": "Γ", "distance_to_the_next_valence_band_of_its_spin_eV": 0.09}, "structure": {"cell": {"a": 6.979, "b": 9.116, "c": 4.748, "beta": 101.49}, "sites": [["Gd", "4g", 0, 0.3054, 0], ["Si", "4i", 0.2164, 0, 0.4146], ["O", "2c", 0, 0, 0.5], ["O", "4i", 0.3763, 0, 0.7136], ["O", "8j", 0.2358, 0.1469, 0.2257]], "relaxed_in": "r²SCAN", "starting_structure": "a calculated one from the Alexandria database"}, "ground_state": {"method": "r²SCAN", "program": "dft", "energy_above_hull_meV_per_atom": 9, "magnetic_order": "antiferromagnetic"}, "notes_on_the_results": {"notes": ["Electrons, whose edge lies at Γ: 59 mₑ at 3° from c, 130 at 3° from the normal to the bc plane and 160 along b, with a harmonic mean of 97. Their density-of-states mass, with all bands and valleys, is 25.6 mₑ. At the edge's own wavevector, the next band of its spin lies 0.07 eV higher. Among the states within 0.1 eV of the edge, that vertical distance falls to zero.", "The conduction bottom is probably gadolinium's empty 4f level, as it chiefly was in 161 of the 162 similar crystals with such heavy electrons whose edges we analysed. The electrons' masses then depend strongly on where that level falls, and in one repeat a second code's was nearly three times as heavy.", "The remaining notes are on the crystal's structure and ground state.", "The crystal lies 9 meV per atom above another structure of this formula, a measured one (COD 8103805) in space group P-1."]}, "run_times": {"this_property": ["r²SCAN single point with band energies, 5 runs (11 atoms, 288 k-points, spin-polarised): from 25 s (bands at 114 k-points) to 31 s (bands at 320 k-points) on 16 vCPUs, summing to 2.5 min.", "BoltzTraP2, band interpolation and Boltzmann transport (11 atoms, 22 bands, 496 irreducible k-points): 18 s on 4 vCPUs (Intel Xeon).", "Together these used 41 vCPU-minutes."]}}